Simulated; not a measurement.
{"formula": "V2CAs", "space_group": "P6_3/mmc", "property": "relaxed structure and ground state", "method": {"name": "SCAN", "program": "VASP 6.6.1", "in_general": "The crystal is relaxed with density functional theory in VASP, a plane-wave PAW code, using SCAN, a meta-GGA functional, with spin. DFT starts from a learned potential's guess (PET-MAD or PET-OMat) where that lies near the starting structure, and from the starting structure too where the guess goes far. A few collinear magnetic orders are tried wherever a moment survives, and the relaxation keeps the starting symmetry unless such an order lowers it. All this is at 0 K, for perfectly ordered crystals, without zero-point energy, spin–orbit coupling, a Hubbard U or long-range dispersion forces. VASP gives the energies, forces and stresses, and our own optimiser moves the atoms and the cell, with the stress corrected for the finite cutoff."}, "values": {"volume_Å3_per_atom": 11.64, "density_g_per_cm3": 6.73, "formation_energy_eV_per_atom": -0.607, "band_gap_eV": 0.0, "magnetic_order": "none"}, "structure": {"cell": {"a": 3.091, "c": 11.258}, "sites": [["V", "4f", "1/3", "2/3", 0.5918], ["C", "2a", 0, 0, 0], ["As", "2c", "1/3", "2/3", 0.25]], "relaxed_in": "SCAN", "starting_structure": "a calculated one from the Materials Project", "before_relaxation": {"space_group": "P6_3/mmc", "cell": {"a": 3.114, "c": 11.252}, "sites": [["V", "4f", "1/3", "2/3", 0.5919], ["C", "2a", 0, 0, 0], ["As", "2c", "1/3", "2/3", 0.25]]}}, "notes_on_the_results": {"notes": ["Relaxed V₂CAs: space group P6_3/mmc, 8 atoms in the primitive cell, 11.64 Å³ per atom, 6.73 g/cm³", "Neighbours: V has 3 C at 2.06 Å, 3 As at 2.52 Å and 9 V (3 at 2.73 and 6 at 3.09 Å) [VC₃As₃ octahedron, angles 76 to 97°]. C has 6 V at 2.06 Å. As has 6 V at 2.52 Å.", "Formation energy: −0.607 eV per atom, from bcc V (space group Im-3m, ferromagnetic in SCAN, unlike the real metal), graphite (space group P6_3/mmc) and grey As (space group R-3m).", "Magnetism: no moments. No lower state came from starting with parallel or opposed spins. The first, coarse run had moments, which died in the relaxation.", "Band gap (SCAN): none, so it is a metal. The density of states at the Fermi level, averaged over about 0.1 eV, is 0.59 per eV per atom."]}, "run_times": {"this_calculation": ["VASP, SCAN single point, 9 runs (8 atoms): from 2.3 min (300 k-points, light settings) to 26 min (300 k-points, spin-polarised, light settings) on 4 vCPUs (AMD EPYC), summing to 97 min.", "VASP, SCAN single point, 2 runs (16 atoms, 150 k-points, spin-polarised, light settings): 49 min each on 16 vCPUs (AMD EPYC).", "The learned potential PET-OMat, finite-difference Hessian to precondition DFT's relaxation, 2 runs (8 atoms): 7 to 8 s each on 4 vCPUs (Intel Xeon).", "VASP, SCAN relaxation, 2 runs (8 atoms, 300 k-points, spin-polarised, 5 steps): 11 to 12 min each on 16 vCPUs (AMD EPYC).", "VASP, SCAN single point with band energies (8 atoms, 676 k-points, bands at 123 k-points): 5.8 min on 16 vCPUs (AMD EPYC).", "Together these used 40 vCPU-hours."]}}